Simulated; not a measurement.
{"formula": "V3P", "space_group": "P4_2/n", "property": "Bader charges", "method": {"name": "r²SCAN, with Bader's analysis of the density", "program": "our DFT code", "known_error": "In our tests on over 100 crystals, our DFT code's and VASP's mean charges of an element differed by 0.01 e in the median, and by about 0.3 e at most, in perchlorates, where our DFT code's match a calculation with all the electrons."}, "notes": ["Sites are numbered by element in the order of the structure's list, and are given only where an element's atoms differ by 0.05 e or more.", "A Bader charge is not an oxidation state: in a salt it's usually smaller, and in an alloy it also counts how the atoms share the space.", "Our own script averages the atoms' charges, and gives any maximum of the density on a bond between two like atoms of a non-metal or metalloid to those atoms.", "Electrons between the atoms, as in an electride, count as an atom's unless the density has a maximum there."], "structure": {"origin_choice": 2, "cell": {"a": 9.289, "c": 4.722}, "sites": [["V", "8g", 0.0342, 0.5555, 0.2397], ["V", "8g", 0.1023, 0.2388, 0.0142], ["V", "8g", 0.1581, 0.6673, 0.73], ["P", "8g", 0.042, 0.2282, 0.5169]], "relaxed_in": "r²SCAN", "starting_structure": "a calculated one from the Materials Project"}, "values": {"mean_charges_e": {"V": 0.61, "P": -1.84}, "charges_of_unlike_sites_e": {"V1": 0.56, "V2": 0.77, "V3": 0.52}, "mean_basin_volumes_Å3": {"V": 11.3, "P": 17.1}}, "ground_state": {"method": "r²SCAN", "program": "our DFT code", "energy_above_hull_meV_per_atom": 0, "magnetic_order": "none"}, "run_times": {"this_property": ["Our DFT code, r²SCAN single point with Bader charges (32 atoms, 216 k-points): 49 s on 16 vCPUs (AMD EPYC)."]}}